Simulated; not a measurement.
{"formula": "PbIBr", "space_group": "Pnma", "property": "electronic permittivity and Born charges", "method": {"name": "HSE06 perturbation theory, with the ions held, on the structure from r²SCAN+rVV10", "program": "dft", "known_error": "In our tests of HSE06 on 19 crystals without moments, the electronic permittivity was typically 2% from the measured one, and at worst 35% too low."}, "notes": ["The indices and the reflectance, at normal incidence, hold well below the gap and above the vibrations, and the polarisability is by Clausius and Mossotti's relation. A single permittivity is a mean over directions, and the single index and the reflectance follow from the mean electronic permittivity. The principal indices are listed lowest first, and the birefringence is their spread.", "Tensors have x along a and y in the plane of a and b, and a Born tensor is that of the atom at its site's listed position, with a row for each direction of the field.", "The structure's stability wasn't tested in HSE06.", "The values leave out spin–orbit coupling.", "The remaining notes are on the crystal's structure and ground state.", "Without spin–orbit coupling, the gap in r²SCAN+rVV10 of a halide of Tl or Pb is typically about 10% too narrow.", "With spin–orbit coupling a gap in r²SCAN+rVV10 is usually too narrow, so it needn't be nearer the real one than the gap without."], "values": {"electronic_permittivity": 6.27, "refractive_index": 2.5, "principal_refractive_indices": [2.418, 2.469, 2.619], "birefringence": 0.201, "reflectance_below_the_gap": 0.184, "electronic_polarisability_Å3_per_formula_unit": 15.3, "electronic_permittivity_tensor": [[6.1, 0, 0], [0, 6.86, 0], [0, 0, 5.85]], "born_charges_e": [{"site": "Pb", "mean": 3.85, "tensor": [[3.52, 0, 0.1], [0, 4.45, 0], [0.79, 0, 3.57]]}, {"site": "I", "mean": -1.87, "tensor": [[-1.8, 0, 0.71], [0, -2.61, 0], [0.67, 0, -1.2]]}, {"site": "Br", "mean": -1.98, "tensor": [[-1.72, 0, 0.01], [0, -1.85, 0], [0.53, 0, -2.37]]}]}, "structure": {"cell": {"a": 8.664, "b": 4.443, "c": 10.485}, "sites": [["Pb", "4c", 0.1639, 0.25, 0.1546], ["I", "4c", 0.0004, 0.25, 0.6708], ["Br", "4c", 0.3428, 0.25, 0.4464]], "relaxed_in": "r²SCAN+rVV10", "starting_structure": "a calculated one from the Materials Project"}, "ground_state": {"method": "r²SCAN+rVV10", "program": "dft", "energy_above_hull_meV_per_atom": 0, "magnetic_order": "none"}, "run_times": {"this_property": ["HSE06 single point (12 atoms, 12 k-points): 21 s on 16 vCPUs (AMD EPYC).", "HSE06 DFPT permittivity and Born charges with their ground state (12 atoms, 12 k-points, further k-points of its own for the field's response): 2.6 min on 16 vCPUs (AMD EPYC).", "Together these used 48 vCPU-minutes."]}}